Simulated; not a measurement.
{"formula": "CuSbTe", "space_group": "Pnma", "property": "Mössbauer parameters", "of": {"nucleus": "121Sb"}, "method": {"name": "r²SCAN+rVV10", "program": "dft", "known_error": "In our tests its isomer shifts missed 16 measured ones by 0.5 mm/s on average, and its quadrupole couplings missed 83 measured ones of various elements, three of them Sb's, by 10% in the median."}, "notes": ["The parameters are for atoms at rest. Velocities are for the γ ray of 37.13 keV. The coupling is eQVzz, for the ground level's tabulated quadrupole moment Q of −543 mb (Stone, IAEA, INDC(NDS)-0833, 2021).", "The isomer shift is against InSb, from the density at the nucleus by a straight line that is fitted to the measured shifts of 16 sites. In our tests that line put InSb itself at +0.47 mm/s, and not at zero. How well it ranks similar crystals hasn't been tested.", "Spin–orbit coupling is left out, which can move the gradients at and beside Sb and Te. In our tests it moved some heavy elements' by next to nothing, and Bi's in Bi₂Se₃ by over half.", "The remaining notes are on the crystal's structure and ground state.", "r²SCAN+rVV10 puts Cu's and Ag's filled d levels too high, so such a compound's gap is typically 0.6 to 1.1 eV too narrow, and can close."], "structure": {"cell": {"a": 12.854, "b": 4.302, "c": 6.067}, "sites": [["Cu", "4c", 0.1763, 0.25, 0.0892], ["Sb", "4c", 0.0218, 0.25, 0.3492], ["Te", "4c", 0.3265, 0.25, 0.365]], "relaxed_in": "r²SCAN+rVV10", "starting_structure": "a guess, made by putting other elements into another crystal's structure, and relaxing or resizing it with learned potentials"}, "values": {"sites": {"Sb": {"isomer_shift_mm_per_s": -1.79, "quadrupole_coupling_mm_per_s": 9.15, "Vzz_1e21_V_per_m2": -20.9, "asymmetry": 0.43, "Vzz_axis": "towards a neighbouring Cu"}}}, "ground_state": {"method": "r²SCAN+rVV10", "program": "dft", "energy_above_hull_meV_per_atom": 20, "magnetic_order": "none"}, "notes_on_the_results": {"notes": ["By Löwdin's projections, Sb's valence shell holds 1.76 s and 3.18 p electrons, of which the p orbital along the axis of Vzz holds 1.23 electrons, and the two across it 0.98 each on average. These counts move charge from anions to cations, so they compare only between sites with like neighbours, and to about 0.03 electron. In our tests such counts followed large changes of a gradient, but not always those of about 10%. In a few test crystals an s electron was worth about −19 mm/s of shift, and a p electron +1."]}, "run_times": {"this_property": ["r²SCAN+rVV10 single point with electric field gradients, 2 runs (12 atoms): 16 s (270 k-points) and 22 s (576 k-points) on 16 vCPUs (AMD EPYC).", "r²SCAN+rVV10 single point (12 atoms, 270 k-points): 19 s on 16 vCPUs (AMD EPYC).", "Together these used 15 vCPU-minutes."]}}